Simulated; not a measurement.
{"formula": "PbLa3I3", "space_group": "I4_132", "property": "surface energy and work function", "of": {"face": "(1 1 0)", "termination": "half a plane of La2I4, with PbLa3I3 at 2.33 Å beneath it as cut"}, "method": {"name": "r²SCAN+rVV10 on a slab", "program": "dft", "known_error": "In our r²SCAN tests, work functions were 0.2 eV too low on average and up to 0.7 (37 faces of 16 crystals), and five elements' mean surface energies within 21% of measurement; compounds' are untested."}, "notes": ["The surface stress is rough: in our test on one face of a metal, it went from 0.8 to 1.9 N/m with the mesh and the thickness.", "The cut leaves half of one plane on each side, and a face that ends in a whole plane can have very different values.", "The cut breaks 6.8 La–I (3.33 to 3.35 Å) and 1.7 Pb–La (3.15 Å) bonds per nm², for the two new faces together.", "The slab is bare and stoichiometric. A learned potential (PET-OMat) chose its cut and starting positions, from which r²SCAN+rVV10 relaxed it. A reconstruction may have been missed, and no other thickness was tried.", "The values leave out spin–orbit coupling."], "structure": {"cell": {"a": 12.936}, "sites": [["Pb", "8a", 0.125, 0.125, 0.125], ["La", "24g", 0.125, 0.1184, 0.3684], ["I", "24h", 0.125, 0.3832, 0.8668]], "relaxed_in": "r²SCAN+rVV10", "starting_structure": "a measured one from the Crystallography Open Database", "slab": {"atoms": 56, "thickness_A": 18.3, "surface_cell": {"a": 11.2, "b": 11.2, "gamma": 109.5}}}, "values": {"surface_energy_J_per_m2": 0.54, "work_function_eV": 2.86, "tensile_surface_stress_averaged_over_directions_N_per_m": 0.1, "outer_atoms_move_out_from_slab_middle_A": {"La": -0.38, "I": -0.02}}, "ground_state": {"method": "r²SCAN+rVV10", "program": "dft", "energy_above_hull_meV_per_atom": 0, "magnetic_order": "none"}, "notes_on_the_results": {"notes": ["Another cut of this face gives 0.51 J/m²."]}, "run_times": {"this_property": ["The learned potential PET-OMat, first guess at the structure, which DFT may not use (28 atoms): 8 s on 4 vCPUs (Intel Xeon).", "The learned potential PET-OMat, screening and relaxations of candidate slabs, 3 runs (at most 112 atoms): from 89 s (1 face) to 3.4 min (8 faces) on 16 vCPUs, summing to 6.7 min.", "r²SCAN+rVV10 relaxation in a fixed cell, 4 runs (56 atoms, cell with vacuum): from 69 s (9 k-points, 5 steps) to 3.5 min (8 k-points, 5 steps) on 16 vCPUs (AMD EPYC), summing to 9.7 min.", "r²SCAN+rVV10 single point, 7 runs: from 79 s (56 atoms, 25 k-points, cell with vacuum) to 4.7 min (56 atoms, 15 k-points, cell with vacuum) on 16 vCPUs, summing to 18 min.", "Together these used 9.1 vCPU-hours.", "These runs were for 4 cuts of its faces together."]}}